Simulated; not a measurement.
{"formula": "MgPd14Zn", "space_group": "P4/mmm", "property": "electric field gradients and quadrupole couplings", "method": {"name": "r²SCAN", "program": "our DFT code", "known_error": "In our tests on 74 crystals, 83 quadrupole couplings of various elements lay typically 10% from the measured ones, and within 25% four times in five, though small ones can be far off."}, "notes": ["The gradients are for atoms at rest. Vzz is the tensor's principal value of largest size. A coupling is the size of eQVzz/h, for the isotope's tabulated quadrupole moment Q (Stone, IAEA, INDC(NDS)-0833, 2021). A site's number counts its element's sites in the structure's order."], "caution": "Some of these results are doubtful; see the notes after them.", "structure": {"cell": {"a": 5.515, "c": 7.811}, "sites": [["Mg", "1a", 0, 0, 0], ["Pd", "1b", 0, 0, 0.5], ["Pd", "1d", 0.5, 0.5, 0.5], ["Pd", "2e", 0, 0.5, 0.5], ["Pd", "2f", 0, 0.5, 0], ["Pd", "8r", 0.2512, 0.2512, 0.2459], ["Zn", "1c", 0.5, 0.5, 0]], "relaxed_in": "r²SCAN", "starting_structure": "a calculated one from the Alexandria database"}, "values": {"sites": {"Mg": {"Vzz_1e21_V_per_m2": -0.11, "asymmetry": 0.0, "isotope": "25Mg", "quadrupole_coupling_size_MHz": 0.553, "highest_NQR_line_MHz": 0.166}, "Pd1": {"Vzz_1e21_V_per_m2": -3.49, "asymmetry": 0.0, "isotope": "105Pd", "quadrupole_coupling_size_MHz": 55.8, "highest_NQR_line_MHz": 16.7}, "Pd2": {"Vzz_1e21_V_per_m2": -3.83, "asymmetry": 0.0, "isotope": "105Pd", "quadrupole_coupling_size_MHz": 61.2, "highest_NQR_line_MHz": 18.4}, "Pd3": {"Vzz_1e21_V_per_m2": -0.18, "asymmetry": 0.29, "isotope": "105Pd", "quadrupole_coupling_size_MHz": 2.87, "highest_NQR_line_MHz": 0.846}, "Pd4": {"Vzz_1e21_V_per_m2": 1.54, "asymmetry": 0.67, "isotope": "105Pd", "quadrupole_coupling_size_MHz": 24.5, "highest_NQR_line_MHz": 6.85}, "Pd5": {"Vzz_1e21_V_per_m2": -0.82, "asymmetry": 0.71, "isotope": "105Pd", "quadrupole_coupling_size_MHz": 13.1, "highest_NQR_line_MHz": 3.65}, "Zn": {"Vzz_1e21_V_per_m2": -0.19, "asymmetry": 0.0, "Vzz_axis": "along c", "isotope": "67Zn", "quadrupole_coupling_size_MHz": 0.554, "highest_NQR_line_MHz": 0.166}}}, "ground_state": {"method": "r²SCAN", "program": "our DFT code", "energy_above_hull_meV_per_atom": 10, "magnetic_order": "none"}, "notes_on_the_results": {"notes": ["The gradient at Pd1, Pd2, Pd3, Pd4 and Pd5 is what is left of large parts that cancel. In our repeats of gradients over 0.3 × 10²¹ V/m² that passed our other checks, our DFT code's and VASP's sizes differed by over a quarter at 3 of 36 sites of Pd and 12 of 55 of Pt.", "At Mg, Pd1, Pd2, Pd3, Pd4 and Pd5, a coarser mesh of k-points may change the gradient by up to a quarter, or by 0.04 × 10²¹ V/m² where it is small."]}, "run_times": {"this_property": ["Our DFT code, r²SCAN single point with electric field gradients (16 atoms, 768 k-points): 19 s on 16 vCPUs (Intel Xeon).", "Our DFT code, r²SCAN single point with electric field gradients (16 atoms, 392 k-points): 57 s on 4 vCPUs (Intel Xeon).", "Together these used 8.9 vCPU-minutes."]}}